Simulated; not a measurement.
{"material": "amorphous SiO₂/largely crystalline HfO₂ with an oxide layer of 50% Po and 50% Ti", "family": "dipole layers between amorphous silica and largely crystalline hafnia", "design": {"dopant": "Po", "codopant": "Ti", "share": 50}, "added_cations_1e14_per_cm2": {"Po": 3.63, "Ti": 3.63}, "method": "Learned potentials made this structure. NEP89 quenched the two films, and PET-MAD relaxed them, and then, with every mass set to 25 u, melted the middle of the stack at 5000 K, held it at 3200 K for 4.5 ps, cooled it to 1400 K in 9 ps and then to 100 K, and relaxed it. r²SCAN at 500 eV (PAW, Γ point, dipole correction) then relaxed it for up to 12 steps, towards 0.12 eV/Å. Atoms tagged 0 stayed where the potentials put them, and those tagged 2 moved as one body. The undoped stacks' and crystalline oxides' values were calculated beforehand in the DFT code, with the same PAW files. A threshold shift is the vacuum step of a blank, which is the same stack with a layer of HfO₂, less this stack's.", "check_against_measurements": "This method missed its check: for six elements, differences between mean shifts were 0.32 V off, where 0.25 was allowed and predicting no change gives 0.44. That supports a large change's direction, and not its size. The other quantities are unchecked. No measured shift was compared for Po. Measured with Ti alone, in other stacks: about +0.25 V for 1 nm of its oxide (Maeng et al., Applied Physics Letters 96, 082905, 2010).", "limits": "There is no silicon channel, gate metal or fixed charge, and the layer was put at the interface by hand. The potentials have no explicit long-range electrostatics. PET-MAD's energies favour large dipoles more than r²SCAN's do, so it probably exaggerates differences between layers. The slab's free faces can set its gap. The melt's height is fixed by an assumed volume for each oxide, which the added thickness mostly repeats.", "note": "This is one small glass. Its step scatters from glass to glass by 0.6 to 1.2 V, depending on the layer, so only the mean of many is a prediction. A state's shares are as the DFT code divides it among the atoms, and another division would give other shares.", "zero_of_the_shifts": "The blank only adds HfO₂ to HfO₂, which should shift nothing, yet its vacuum step lies 0.26 ± 0.05 V from that of the stack with no layer, for an unknown cause. So the zero of these shifts is unsure by about that much, and those from the blank were mostly more negative than the measured ones.", "threshold_shift_of_all_cells_V": {"mean": -0.823, "standard_error": 0.069, "cells": 125, "mean_from_the_stack_with_no_layer": -0.55}, "r2SCAN": {"vacuum_step_hafnia_less_silica_eV": 0.077, "slab_gap_eV": 2.369, "highest_filled_state_shares": {"O": 0.95, "Si": 0.0, "Hf": 0.05, "Ti": 0.0, "Po": 0.0}, "lowest_empty_state_shares": {"O": 0.44, "Si": 0.03, "Hf": 0.02, "Ti": 0.06, "Po": 0.45}, "threshold_shift_V": -1.428, "largest_force_left_eV_per_angstrom": 0.59, "dopants": {"Po": {"effective_coordination_number": 3.34, "oxygen_bond_angstrom": 2.053, "share_of_its_oxygens_on_Si": 0.54, "share_of_its_oxygens_on_Hf": 0.23}, "Ti": {"effective_coordination_number": 4.02, "oxygen_bond_angstrom": 1.874, "share_of_its_oxygens_on_Si": 0.28, "share_of_its_oxygens_on_Hf": 0.67}}, "Si_O_Si_bridges": 40, "oxygens_on_one_Si": 16, "O_O_bonds": 0}, "structure_from_the_learned_potentials": {"cell_angstrom": [10.5, 10.5, 29.0], "elements": "O O O O Si O O Si O Si O Si O O O O O Si Si O O Si Si Si O Si O O O Si O O O Si Si O O O Si O Si O O Si O Si O O Si O O O O O Si O O O O O O Si O Si Si O O O Si O O Si O O Hf O O O O O Hf O Hf Hf O O O Hf Hf O Hf Hf O O Hf Hf O O O O O O O O O Hf O O Hf Hf O O O O O O O Hf O O O Hf Hf Hf O Hf Hf O O O Hf O O O Hf O O O Hf O Hf O Hf O Ti O O Ti O O Ti Po O O Po Po O O O Ti O O O O O O O Po", "tags": "111010101100111010101010011111110101000001110000000000011001110011110001112212122212112122222111111122121221212212112121112111222212211221112122111111111111111111111111", "positions_angstrom": [[3.31, 5.118, 11.571], [7.702, 8.181, 9.753], [9.93, 2.371, 12.015], [5.884, 2.443, 5.49], [0.768, 1.566, 11.575], [0.564, 1.267, 5.405], [7.853, 3.738, 11.787], [8.22, 1.629, 8.29], [8.817, 5.984, 9.252], [4.233, 5.09, 10.255], [4.979, 0.571, 7.256], [3.121, 4.092, 7.673], [4.683, 2.01, 11.936], [0.9, 9.134, 9.996], [1.974, 6.052, 18.952], [8.508, 2.124, 5.251], [1.35, 8.029, 12.387], [9.2, 8.319, 5.867], [1.494, 7.985, 9.008], [8.0, 7.351, 5.261], [5.667, 1.071, 9.768], [5.835, 0.018, 8.509], [9.647, 3.032, 16.878], [1.862, 1.843, 8.767], [3.276, 1.653, 5.621], [4.447, 7.702, 9.049], [8.47, 2.111, 9.809], [3.228, 4.993, 9.0], [9.937, 6.404, 11.71], [0.289, 6.984, 13.01], [10.173, 4.212, 10.282], [0.832, 6.55, 9.405], [7.012, 6.582, 7.538], [10.113, 5.832, 10.189], [3.934, 6.487, 6.16], [2.999, 8.008, 9.639], [9.583, 1.3, 7.487], [5.411, 6.386, 5.466], [4.66, 1.943, 6.44], [0.157, 7.94, 5.218], [6.974, 6.236, 5.937], [2.934, 10.007, 11.836], [3.248, 1.946, 9.618], [9.071, 3.18, 10.878], [1.915, 0.639, 7.676], [9.534, 1.0, 5.884], [1.792, 3.168, 7.805], [2.84, 7.321, 5.301], [8.152, 7.243, 8.499], [7.395, 0.229, 8.102], [2.162, 9.77, 5.415], [4.149, 7.168, 7.602], [7.429, 4.682, 5.619], [3.195, 5.057, 6.385], [1.643, 8.293, 5.798], [3.3, 7.027, 16.658], [5.082, 6.51, 10.022], [9.048, 9.944, 5.616], [7.467, 2.858, 7.532], [5.873, 2.859, 18.099], [5.177, 3.772, 10.168], [2.054, 8.047, 16.512], [4.41, 3.12, 7.529], [1.981, 0.748, 6.03], [4.653, 2.234, 10.324], [0.768, 1.633, 9.927], [5.344, 9.053, 8.98], [2.702, 1.076, 14.522], [7.337, 3.072, 5.924], [9.196, 7.953, 7.47], [1.437, 8.235, 7.395], [1.446, 9.38, 11.536], [7.246, 5.156, 18.694], [2.147, 8.58, 18.096], [2.278, 0.396, 23.354], [0.526, 6.794, 23.778], [0.544, 7.356, 16.594], [2.282, 9.642, 21.77], [5.448, 5.15, 16.452], [5.779, 9.65, 21.766], [9.277, 0.397, 23.352], [5.779, 7.122, 21.967], [9.299, 0.126, 18.569], [5.778, 0.399, 23.35], [10.111, 10.232, 16.635], [9.207, 2.118, 18.158], [5.778, 1.872, 21.96], [9.202, 8.422, 15.897], [7.53, 8.236, 22.25], [7.529, 4.354, 23.723], [5.778, 5.649, 23.355], [0.53, 2.982, 22.252], [4.03, 4.353, 23.726], [4.061, 3.089, 20.142], [7.56, 7.088, 18.488], [1.343, 0.63, 15.989], [2.358, 0.648, 17.617], [5.356, 0.286, 13.701], [0.58, 3.461, 20.075], [1.19, 5.729, 13.613], [0.529, 4.352, 23.723], [9.279, 7.118, 21.957], [0.747, 8.385, 20.176], [7.532, 6.796, 23.777], [7.659, 9.747, 15.611], [7.529, 2.986, 22.249], [2.279, 7.115, 21.964], [8.198, 3.3, 16.063], [4.027, 8.234, 22.254], [9.23, 4.134, 19.522], [7.529, 9.604, 23.725], [0.527, 9.601, 23.721], [7.579, 3.162, 20.215], [2.279, 1.865, 21.962], [3.886, 8.338, 20.029], [4.392, 5.546, 19.271], [4.027, 6.795, 23.782], [5.836, 4.12, 19.672], [9.28, 1.868, 21.962], [9.122, 8.428, 18.049], [10.028, 4.407, 17.616], [2.419, 4.176, 19.478], [4.028, 2.985, 22.252], [6.029, 6.479, 15.076], [6.606, 4.41, 14.395], [2.182, 9.953, 19.627], [2.278, 5.645, 23.355], [5.778, 4.4, 21.768], [4.028, 1.545, 23.778], [4.03, 9.603, 23.727], [4.149, 1.695, 17.878], [7.528, 1.546, 23.775], [9.276, 9.645, 21.767], [7.407, 0.09, 19.139], [5.75, 9.584, 19.444], [9.28, 4.395, 21.766], [0.528, 1.543, 23.781], [0.448, 0.388, 19.584], [0.368, 7.188, 18.706], [7.124, 6.762, 13.225], [9.278, 5.648, 23.349], [7.77, 9.6, 12.399], [0.53, 8.231, 22.249], [2.281, 4.394, 21.771], [3.85, 7.111, 18.538], [5.284, 10.422, 17.256], [0.21, 2.371, 15.861], [6.139, 3.498, 16.326], [4.95, 2.288, 15.874], [9.839, 7.636, 14.111], [5.899, 10.009, 15.576], [8.437, 3.802, 13.924], [0.453, 0.052, 12.068], [5.393, 8.362, 15.183], [6.832, 0.995, 12.443], [6.729, 7.989, 11.71], [9.36, 6.172, 19.446], [4.259, 6.156, 13.959], [7.211, 8.147, 20.125], [3.436, 0.891, 12.961], [2.113, 2.14, 12.219], [1.96, 9.222, 15.445], [2.865, 3.246, 17.827], [5.609, 7.832, 18.177], [7.814, 1.82, 14.009], [4.086, 0.407, 19.54], [7.72, 7.027, 16.269], [2.985, 4.751, 13.559]]}, "structure_after_r2SCAN": {"cell_angstrom": [10.5, 10.5, 29.0], "elements": "O O O O Si O O Si O Si O Si O O O O O Si Si O O Si Si Si O Si O O O Si O O O Si Si O O O Si O Si O O Si O Si O O Si O O O O O Si O O O O O O Si O Si Si O O O Si O O Si O O Hf O O O O O Hf O Hf Hf O O O Hf Hf O Hf Hf O O Hf Hf O O O O O O O O O Hf O O Hf Hf O O O O O O O Hf O O O Hf Hf Hf O Hf Hf O O O Hf O O O Hf O O O Hf O Hf O Hf O Ti O O Ti O O Ti Po O O Po Po O O O Ti O O O O O O O Po", "tags": "111010101100111010101010011111110101000001110000000000011001110011110001112212122212112122222111111122121221212212112121112111222212211221112122111111111111111111111111", "positions_angstrom": [[3.18, 4.95, 11.582], [7.63, 8.042, 9.81], [10.118, 2.476, 11.939], [5.884, 2.443, 5.49], [0.882, 1.52, 11.607], [0.564, 1.267, 5.405], [8.068, 3.863, 11.617], [8.22, 1.629, 8.29], [8.892, 5.961, 9.133], [4.141, 5.081, 10.317], [4.979, 0.571, 7.256], [3.121, 4.092, 7.673], [4.791, 1.97, 11.918], [0.814, 9.148, 9.904], [2.003, 5.221, 18.162], [8.508, 2.124, 5.251], [1.463, 7.93, 12.118], [9.2, 8.319, 5.867], [1.487, 7.999, 8.982], [8.0, 7.351, 5.261], [5.664, 1.119, 9.712], [5.835, 0.018, 8.509], [9.684, 2.346, 16.423], [1.862, 1.843, 8.767], [3.276, 1.653, 5.621], [4.43, 7.705, 9.059], [8.523, 2.042, 9.813], [3.216, 4.993, 8.991], [10.099, 6.165, 11.562], [0.423, 6.896, 12.776], [10.288, 4.112, 9.952], [0.911, 6.521, 9.288], [7.012, 6.582, 7.538], [10.208, 5.734, 10.009], [3.934, 6.487, 6.16], [2.986, 8.099, 9.595], [9.583, 1.3, 7.487], [5.411, 6.386, 5.466], [4.66, 1.943, 6.44], [0.157, 7.94, 5.218], [6.974, 6.236, 5.937], [2.95, 9.987, 11.623], [3.25, 1.974, 9.619], [9.238, 3.178, 10.746], [1.915, 0.639, 7.676], [9.534, 1.0, 5.884], [1.792, 3.168, 7.805], [2.84, 7.321, 5.301], [8.152, 7.243, 8.499], [7.395, 0.229, 8.102], [2.162, 9.77, 5.415], [4.149, 7.168, 7.602], [7.429, 4.682, 5.619], [3.195, 5.057, 6.385], [1.643, 8.293, 5.798], [3.162, 6.266, 15.622], [4.977, 6.522, 10.073], [9.048, 9.944, 5.616], [7.467, 2.858, 7.532], [5.713, 2.212, 17.514], [5.161, 3.807, 10.173], [2.012, 7.408, 15.848], [4.41, 3.12, 7.529], [1.981, 0.748, 6.03], [4.652, 2.273, 10.328], [0.824, 1.56, 9.952], [5.349, 9.057, 8.983], [3.016, 0.642, 14.476], [7.337, 3.072, 5.924], [9.196, 7.953, 7.47], [1.437, 8.235, 7.395], [1.45, 9.36, 11.414], [7.145, 4.404, 17.968], [2.367, 7.696, 17.456], [2.32, -0.493, 22.797], [0.568, 5.905, 23.222], [0.48, 6.812, 16.051], [2.324, 8.753, 21.213], [5.106, 4.522, 15.835], [5.821, 8.761, 21.21], [9.319, -0.492, 22.795], [5.821, 6.234, 21.41], [9.338, -0.588, 18.283], [5.82, -0.49, 22.794], [10.225, 9.658, 16.375], [9.27, 1.422, 17.717], [5.82, 0.984, 21.404], [9.177, 8.095, 15.517], [7.571, 7.347, 21.693], [7.571, 3.465, 23.166], [5.82, 4.76, 22.798], [0.572, 2.093, 21.695], [4.072, 3.464, 23.17], [4.099, 2.232, 19.558], [7.646, 6.32, 17.933], [1.46, 0.074, 15.685], [2.424, -0.19, 17.35], [5.492, -0.197, 13.133], [0.622, 2.672, 19.548], [1.292, 5.771, 13.58], [0.57, 3.463, 23.167], [9.321, 6.229, 21.401], [0.855, 7.468, 19.566], [7.574, 5.907, 23.22], [7.705, 9.481, 15.385], [7.571, 2.097, 21.693], [2.32, 6.226, 21.407], [8.254, 2.805, 15.712], [4.069, 7.345, 21.697], [9.293, 3.32, 19.028], [7.571, 8.715, 23.168], [0.569, 8.712, 23.164], [7.591, 2.417, 19.633], [2.32, 0.976, 21.406], [3.986, 7.417, 19.408], [4.328, 4.742, 18.816], [4.068, 5.906, 23.225], [5.879, 3.394, 19.119], [9.322, 0.979, 21.406], [9.164, 7.795, 17.679], [10.171, 3.698, 17.153], [2.431, 3.435, 18.954], [4.07, 2.096, 21.695], [5.921, 6.255, 14.986], [6.766, 4.253, 14.178], [2.202, 9.053, 19.112], [2.32, 4.756, 22.799], [5.82, 3.512, 21.212], [4.07, 0.656, 23.221], [4.072, 8.714, 23.17], [4.117, 0.929, 17.805], [7.569, 0.658, 23.219], [9.318, 8.756, 21.21], [7.434, -0.635, 18.867], [5.791, 8.823, 18.976], [9.321, 3.506, 21.209], [0.57, 0.654, 23.225], [0.523, -0.426, 19.231], [0.367, 6.351, 18.074], [7.323, 6.729, 13.097], [9.32, 4.759, 22.793], [7.908, 9.512, 12.18], [0.571, 7.342, 21.692], [2.323, 3.505, 21.214], [3.872, 6.277, 17.947], [5.354, 9.901, 17.033], [0.215, 1.694, 15.383], [6.208, 2.984, 15.83], [5.603, 1.53, 15.078], [9.884, 7.655, 13.721], [5.959, 9.845, 15.282], [8.569, 3.683, 13.688], [0.488, 0.006, 12.066], [5.426, 8.209, 14.82], [6.944, 0.821, 12.096], [6.642, 7.953, 11.774], [9.325, 5.388, 18.856], [4.679, 6.101, 13.348], [7.105, 7.286, 19.526], [3.591, 0.718, 12.836], [2.224, 1.999, 12.313], [1.92, 8.733, 14.969], [2.758, 2.368, 17.365], [5.578, 6.932, 17.361], [8.057, 1.688, 13.516], [4.086, -0.468, 19.3], [7.817, 6.54, 15.833], [3.156, 4.92, 13.712]]}, "run_times": ["melt and quench of 2 cells with the learned potential PET-MAD, 64 runs (168 atoms): 2,137 to 4,847 s each on 4 vCPUs (AMD EPYC, Intel Xeon).", "r²SCAN relaxation, 127 runs (168 atoms): 443 to 2,405 s each on 16 vCPUs (AMD EPYC, Intel Xeon).", "HSE06 single point, 4 runs (168 atoms): 873 to 1,854 s each on 16 vCPUs (AMD EPYC, Intel Xeon)."]}